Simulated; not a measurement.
{"formula": "Rb2TlI3", "space_group": "C2/m", "property": "orbital make-up of the electronic states", "method": {"name": "r²SCAN+rVV10, with Löwdin's projections of the states", "program": "our DFT code", "known_error": "In our tests on 61 crystals, our DFT code and VASP agreed within 0.05 eV on a centre and 1 point on a share nine times in ten, but another choice of orbitals often changes a share by 10 to 60% of itself, and typically moves a centre by 0.1 eV, or by 0.3 for an early metal's d and 0.7 for a metal's p."}, "notes": ["Our DFT code projects the states on free atoms' orbitals, made orthogonal by Löwdin's method, and our own script averages over energy, so counts and shares are approximate.", "A shell's centre is the mean energy of the middle 80% of its filled states, over all its element's atoms, and its marks are the means around their 10% and 90% points. Its count includes its share of the bonds, so a formally empty shell has one too.", "Energies are from the valence-band top, and states are counted down to −17 eV. A shell may have gaps between its marks, so its centre is a mean and needn't be a level. Weight in a distant band can pull a mark far out, and the centre too.", "The shares of the highest filled and the lowest empty state are means over any states that are degenerate with them. Those within 0.3 eV can differ, since a flatter band nearby can outweigh that state.", "The rest of the states lies in shells that aren't named, such as most elements' outer s, or in no orbital, as between the atoms. Most metals' empty p shells aren't projected on, so their neighbours' counts and shares take in part of that weight.", "These states are calculated without spin–orbit coupling, which would split I 5p, Rb 4p and Tl 6p.", "The remaining notes are on the crystal's structure and ground state.", "Without spin–orbit coupling, the gap in r²SCAN+rVV10 of a halide of Tl or Pb is typically about 10% too narrow.", "With spin–orbit coupling a gap in r²SCAN+rVV10 is usually too narrow, so it needn't be nearer the real one than the gap without."], "structure": {"cell": {"a": 8.798, "b": 15.244, "c": 8.808, "beta": 109.47}, "sites": [["Rb", "2a", 0, 0, 0], ["Rb", "2d", 0, 0.5, 0.5], ["Rb", "4g", 0, 0.3351, 0], ["Tl", "4h", 0, 0.1673, 0.5], ["I", "4i", 0.2402, 0, 0.7412], ["I", "8j", 0.249, 0.1701, 0.2576]], "relaxed_in": "r²SCAN+rVV10", "starting_structure": "a calculated one from the Alexandria database"}, "values": {"filled_shells": {"Rb 4p": {"electrons_per_atom": 6.0, "centre_eV": -9.82, "lower_mark_eV": -10.0, "upper_mark_eV": -9.7}, "Tl 6s": {"electrons_per_atom": 2.0, "centre_eV": -3.6, "lower_mark_eV": -4.3, "upper_mark_eV": -0.1}, "Tl 6p": {"electrons_per_atom": 0.9, "centre_eV": null, "lower_mark_eV": null, "upper_mark_eV": -1.0}, "I 5p": {"electrons_per_atom": 5.6, "centre_eV": -0.95, "lower_mark_eV": -1.7, "upper_mark_eV": -0.4}}, "shares_within_0.3_eV_of_the_valence_band_top_percent": {"I 5p": 77, "Tl 6s": 20, "the rest": 3}, "shares_within_0.3_eV_of_the_conduction_band_bottom_percent": {"Tl 6p": 64, "I 5p": 6, "the rest": 30}, "shares_of_the_highest_filled_state_percent": {"I 5p": 78, "Tl 6s": 20, "the rest": 2}, "shares_of_the_lowest_empty_state_percent": {"Tl 6p": 57, "I 5p": 4, "the rest": 38}}, "ground_state": {"method": "r²SCAN+rVV10", "program": "our DFT code", "energy_above_hull_meV_per_atom": 12, "magnetic_order": "none"}, "notes_on_the_results": {"notes": ["Part of Tl 6p lies far down, among the s bands, which pull its lower mark down to −11.3 eV, and can pull its centre too, which comes out at −2.64 eV, so neither is given as a value.", "The highest energy at which Rb 4p holds most of the states is −9.62 eV, and the next band begins 5.35 eV above that."]}, "run_times": {"this_property": ["Our DFT code, r²SCAN+rVV10 single point with density of states (12 atoms, 48 k-points, 448-point k-mesh for the density of states): 43 s on 16 vCPUs (AMD EPYC)."]}}